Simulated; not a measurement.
{"material": "amorphous La₂Si₂O₇ on InP", "family": "amorphous insulators on silicon, germanium and other cubic channels", "design": {"channel": "InP", "host": "La", "guest": "Si", "share": 0.5, "nitrogen": 0}, "what": "one periodic stack of amorphous La₂Si₂O₇ and InP(001), with two interfaces", "formula": "In48La26O103P40Si26", "method": "A stack is periodic, with two abrupt interfaces on InP(001), and has no native oxide, interlayer, hydrogen or fixed charge. Both of the channel's faces end in In. The insulator has just enough extra anions to take the electrons of the faces' cut bonds. The insulator was melted and quenched between the faces by the learned potential PET-MAD, with every mass set to 25 u, under restraints that keep the channel whole, its back bonds free of anions, the anions apart and the film unpolarised. Then r²SCAN relaxed it for up to about eight steps at one k-point, with the channel's inner planes held, and lined up the two sides by the potentials at their atoms. The insulator's edges are medians over 6 cells of the glass alone, which PET-MAD quenched and r²SCAN relaxed. They are from PBE0 with 1/ε∞ of exact exchange, in one snapshot of PET-MAD's zero-point and 300 K vibrations. The channel's edges are HSE06's at r²SCAN's lattice, with the valence edge raised as spin–orbit coupling raises r²SCAN's. The code is our DFT code, but for the channel's lattice and spin–orbit shift and the glass's ε∞, which are VASP's.", "check_against_measurements": {"summary": "This method failed its check, against internal photoemission from one group on 12 channels and photoemission from seven groups on silicon. Between channels, a change in the insulator's conduction edge over the channel's valence edge was 0.68 eV off (root mean square), where 0.5 was allowed and predicting no change gives 0.70. A change of insulator was 0.69 eV off for electrons, against 0.64, and 0.87 for holes, against 0.92. Without silica, both were about twice as far off as predicting no change. Against internal photoemission, the conduction edges of insulators other than silica lay 0.5 eV too low on silicon, on average, and 0.5 eV too high on germanium. Barriers for holes were 0.7 eV too high on average, and Al₂O₃'s and HfO₂'s on silicon 0.9 to 2.3 eV too high. Nine of the alloy channels weren't compared, SiGe among them. The channel's gap, which the barrier for electrons subtracts, is unchecked, as are the density, the permittivity and the bonds.", "properties": {}}, "caveats": ["The potential feels no long-range field, and it sets where the ions near the interface end up, and so the interface's dipole. Melting eight pairs again in r²SCAN moved their mean barriers by up to 0.7 eV, and the standard errors leave that out.", "A stack has a gap if r²SCAN gives it over 0.3 eV at its one k-point. The others are averaged in, and the mean is unsound if they are the majority.", "By our own rule, a cell is partly crystallised if its cations' strongest Bragg peak is over half a perfect crystal's. Glassy ones have 0.15 to 0.4 of it, and some lie between.", "The hybrid's gaps of these glasses can miss those of real films by about 2 eV either way. Silica's is 9.9 eV against a measured 8.9 (Afanas'ev and Stesmans, 2000)."], "this_stack": {"electron_barrier_ev": 3.157, "hole_barrier_ev": 2.264, "r2scan_gap_at_one_k_point_ev": 1.84}, "mean_of_all_stacks": {"electron_barrier_ev": 3.296, "hole_barrier_ev": 2.125, "percent_with_a_gap": 100.0}, "partly_crystallised": false, "strongest_bragg_peak_of_the_cations": 0.169, "mean_atom_of_the_channel_faces": {"bonds_to_insulator_anions": 2.375, "bonds_to_insulator_cations": 0.188, "bonds_along_the_face": 0.0, "share_with_under_four_bonds": 0.0}, "largest_force_left_ev_angstrom": 0.128, "quench_ps": 13.8, "structure_from_learned_potential": {"lattice_angstrom": [[11.81, 0.0, 0.0], [0.0, 11.81, 0.0], [0.0, 0.0, 33.617]], "sites_fractional": [["In", 0.9913, 0.9863, 0.4322], ["In", 0.2138, 0.2059, 0.4368], ["In", 0.0238, 0.5134, 0.4416], ["In", 0.2591, 0.7315, 0.4289], ["In", 0.4774, 0.9724, 0.4396], ["In", 0.7694, 0.262, 0.4433], ["In", 0.5672, 0.534, 0.4456], ["In", 0.7544, 0.763, 0.4332], ["P", 0.1306, 0.3712, 0.3975], ["P", 0.376, 0.1194, 0.3972], ["P", 0.1285, 0.8676, 0.3924], ["P", 0.3971, 0.6029, 0.3966], ["P", 0.6407, 0.3817, 0.3978], ["P", 0.8682, 0.1248, 0.3946], ["P", 0.6219, 0.8799, 0.392], ["P", 0.8824, 0.6244, 0.3972], ["In", 0.999, 0.251, 0.3521], ["In", 0.2515, 0.0002, 0.3503], ["In", 0.9987, 0.7477, 0.35], ["In", 0.2543, 0.4952, 0.3522], ["In", 0.5033, 0.2541, 0.354], ["In", 0.7482, 0.0019, 0.3496], ["In", 0.4992, 0.7463, 0.3511], ["In", 0.7554, 0.504, 0.3508], ["P", 0.125, 0.125, 0.3074], ["P", 0.375, 0.375, 0.3074], ["P", 0.125, 0.625, 0.3074], ["P", 0.375, 0.875, 0.3074], ["P", 0.625, 0.125, 0.3074], ["P", 0.875, 0.375, 0.3074], ["P", 0.625, 0.625, 0.3074], ["P", 0.875, 0.875, 0.3074], ["In", 0.0, 0.0, 0.2635], ["In", 0.25, 0.25, 0.2635], ["In", 0.0, 0.5, 0.2635], ["In", 0.25, 0.75, 0.2635], ["In", 0.5, 0.0, 0.2635], ["In", 0.75, 0.25, 0.2635], ["In", 0.5, 0.5, 0.2635], ["In", 0.75, 0.75, 0.2635], ["P", 0.125, 0.375, 0.2196], ["P", 0.375, 0.125, 0.2196], ["P", 0.125, 0.875, 0.2196], ["P", 0.375, 0.625, 0.2196], ["P", 0.625, 0.375, 0.2196], ["P", 0.875, 0.125, 0.2196], ["P", 0.625, 0.875, 0.2196], ["P", 0.875, 0.625, 0.2196], ["In", 0.0, 0.25, 0.1756], ["In", 0.25, 0.0, 0.1756], ["In", 0.0, 0.75, 0.1756], ["In", 0.25, 0.5, 0.1756], ["In", 0.5, 0.25, 0.1756], ["In", 0.75, 0.0, 0.1756], ["In", 0.5, 0.75, 0.1756], ["In", 0.75, 0.5, 0.1756], ["P", 0.125, 0.125, 0.1317], ["P", 0.375, 0.375, 0.1317], ["P", 0.125, 0.625, 0.1317], ["P", 0.375, 0.875, 0.1317], ["P", 0.625, 0.125, 0.1317], ["P", 0.875, 0.375, 0.1317], ["P", 0.625, 0.625, 0.1317], ["P", 0.875, 0.875, 0.1317], ["In", 0.0043, 0.9928, 0.0875], ["In", 0.2556, 0.245, 0.0898], ["In", 0.006, 0.4958, 0.0892], ["In", 0.2569, 0.7451, 0.0884], ["In", 0.5089, 0.9963, 0.0869], ["In", 0.7591, 0.2368, 0.0871], ["In", 0.5006, 0.502, 0.0886], ["In", 0.7538, 0.7501, 0.0875], ["P", 0.1374, 0.374, 0.0468], ["P", 0.3844, 0.1339, 0.0426], ["P", 0.1296, 0.8619, 0.0421], ["P", 0.3957, 0.6392, 0.0431], ["P", 0.6294, 0.3734, 0.047], ["P", 0.8703, 0.0981, 0.0429], ["P", 0.6231, 0.8609, 0.0429], ["P", 0.8948, 0.6285, 0.0442], ["In", 0.0044, 0.2351, 0.0133], ["In", 0.2818, 0.9746, 0.0091], ["In", 0.0338, 0.7128, 0.9935], ["In", 0.2621, 0.5127, 0.0088], ["In", 0.4858, 0.2885, 0.0003], ["In", 0.7436, 0.943, 0.9878], ["In", 0.538, 0.7291, 0.9844], ["In", 0.7624, 0.5005, 0.0085], ["O", 0.733, 0.9502, 0.8438], ["Si", 0.5131, 0.1095, 0.6941], ["O", 0.6331, 0.17, 0.682], ["O", 0.6223, 0.2772, 0.5534], ["La", 0.5662, 0.3025, 0.7639], ["La", 0.8645, 0.0858, 0.8812], ["Si", 0.5227, 0.7679, 0.8002], ["O", 0.8467, 0.1521, 0.8181], ["La", 0.5907, 0.8732, 0.8853], ["O", 0.8275, 0.2044, 0.5004], ["O", 0.1349, 0.6865, 0.5881], ["O", 0.1485, 0.581, 0.9669], ["O", 0.728, 0.7341, 0.8817], ["O", 0.7332, 0.3209, 0.9388], ["O", 0.1734, 0.4277, 0.7709], ["O", 0.8363, 0.9198, 0.5411], ["O", 0.8342, 0.5515, 0.8428], ["O", 0.127, 0.2129, 0.704], ["O", 0.3166, 0.8582, 0.8933], ["Si", 0.9721, 0.8836, 0.9328], ["O", 0.0741, 0.7918, 0.9382], ["O", 0.0927, 0.0991, 0.4615], ["Si", 0.2413, 0.334, 0.7956], ["La", 0.8184, 0.765, 0.823], ["O", 0.2575, 0.2686, 0.5618], ["O", 0.9227, 0.8955, 0.8888], ["La", 0.0559, 0.5612, 0.8101], ["O", 0.2745, 0.1811, 0.4943], ["O", 0.3594, 0.5005, 0.6817], ["La", 0.4355, 0.5293, 0.8382], ["O", 0.7595, 0.0942, 0.9543], ["O", 0.0994, 0.9607, 0.6676], ["Si", 0.1239, 0.0992, 0.9359], ["O", 0.7698, 0.2247, 0.7516], ["O", 0.3823, 0.8858, 0.9689], ["O", 0.4332, 0.6396, 0.9419], ["O", 0.5009, 0.9017, 0.8085], ["O", 0.9571, 0.3963, 0.6757], ["O", 0.3591, 0.6643, 0.5285], ["Si", 0.3531, 0.2245, 0.5299], ["O", 0.9747, 0.1313, 0.6362], ["Si", 0.2195, 0.204, 0.8674], ["O", 0.4331, 0.3286, 0.5165], ["Si", 0.8668, 0.3586, 0.9429], ["O", 0.4517, 0.0256, 0.908], ["O", 0.4232, 0.1146, 0.5467], ["O", 0.5947, 0.4608, 0.5035], ["O", 0.9351, 0.79, 0.7004], ["O", 0.9136, 0.7147, 0.5188], ["O", 0.5887, 0.439, 0.7194], ["O", 0.8765, 0.9974, 0.685], ["Si", 0.8554, 0.4672, 0.6527], ["O", 0.6728, 0.1606, 0.8894], ["O", 0.5966, 0.6657, 0.558], ["La", 0.713, 0.5614, 0.9038], ["O", 0.042, 0.9034, 0.5121], ["O", 0.1202, 0.202, 0.9669], ["O", 0.5189, 0.0706, 0.7408], ["La", 0.1113, 0.0969, 0.5307], ["O", 0.6597, 0.5956, 0.9719], ["O", 0.4211, 0.6965, 0.7762], ["O", 0.5234, 0.7036, 0.8435], ["O", 0.5202, 0.4588, 0.9007], ["O", 0.287, 0.9274, 0.532], ["O", 0.2322, 0.2149, 0.7712], ["Si", 0.2094, 0.6007, 0.6146], ["La", 0.5681, 0.8591, 0.638], ["O", 0.2355, 0.4808, 0.5904], ["O", 0.6488, 0.4386, 0.8119], ["La", 0.168, 0.4218, 0.6941], ["O", 0.5495, 0.2076, 0.9514], ["O", 0.2657, 0.6467, 0.8276], ["O", 0.9226, 0.3723, 0.464], ["La", 0.8473, 0.2194, 0.6804], ["La", 0.4782, 0.2031, 0.8772], ["O", 0.418, 0.2114, 0.6916], ["O", 0.8494, 0.4145, 0.5353], ["O", 0.3743, 0.3617, 0.8039], ["Si", 0.4275, 0.5999, 0.6586], ["O", 0.0174, 0.015, 0.9427], ["Si", 0.116, 0.1656, 0.7483], ["La", 0.2207, 0.6931, 0.9018], ["Si", 0.9797, 0.0023, 0.6502], ["O", 0.801, 0.7582, 0.5978], ["O", 0.0256, 0.2643, 0.5282], ["O", 0.3908, 0.4239, 0.9699], ["O", 0.3793, 0.8324, 0.4587], ["O", 0.7552, 0.3716, 0.6491], ["O", 0.0044, 0.7439, 0.8025], ["O", 0.871, 0.3762, 0.7983], ["La", 0.4607, 0.5329, 0.5632], ["O", 0.5311, 0.5439, 0.6324], ["O", 0.869, 0.8779, 0.4639], ["Si", 0.9108, 0.3166, 0.5104], ["La", 0.962, 0.6977, 0.6382], ["O", 0.1342, 0.5806, 0.6542], ["O", 0.8207, 0.5796, 0.6784], ["O", 0.6415, 0.7556, 0.7776], ["Si", 0.7796, 0.4843, 0.8052], ["Si", 0.8167, 0.8913, 0.589], ["O", 0.5373, 0.1568, 0.814], ["O", 0.6404, 0.6784, 0.4696], ["La", 0.1208, 0.4128, 0.9176], ["O", 0.9473, 0.2808, 0.916], ["O", 0.3378, 0.65, 0.6235], ["Si", 0.2804, 0.3509, 0.6003], ["O", 0.2848, 0.2705, 0.9019], ["La", 0.3576, 0.0284, 0.7869], ["O", 0.2423, 0.0284, 0.9434], ["La", 0.5036, 0.7954, 0.5162], ["Si", 0.8709, 0.244, 0.7841], ["Si", 0.3524, 0.9483, 0.9263], ["O", 0.2192, 0.3014, 0.639], ["O", 0.7132, 0.8357, 0.6905], ["O", 0.1385, 0.0335, 0.7552], ["O", 0.7954, 0.5724, 0.7691], ["O", 0.4653, 0.916, 0.5793], ["Si", 0.6785, 0.1923, 0.9364], ["O", 0.6109, 0.2372, 0.4774], ["Si", 0.8319, 0.8796, 0.7086], ["La", 0.5483, 0.3563, 0.6562], ["O", 0.5752, 0.9761, 0.4912], ["La", 0.0761, 0.8428, 0.7494], ["O", 0.2632, 0.8521, 0.7862], ["O", 0.1703, 0.306, 0.8378], ["O", 0.2674, 0.0449, 0.5959], ["O", 0.0915, 0.5504, 0.8756], ["La", 0.2468, 0.106, 0.659], ["O", 0.8891, 0.8511, 0.9699], ["O", 0.9952, 0.2167, 0.7643], ["O", 0.835, 0.9088, 0.756], ["La", 0.682, 0.0277, 0.786], ["O", 0.4155, 0.3578, 0.6033], ["O", 0.6272, 0.8526, 0.9509], ["O", 0.1892, 0.6687, 0.7548], ["O", 0.8899, 0.3578, 0.9911], ["La", 0.7822, 0.5864, 0.5508], ["O", 0.8912, 0.5278, 0.6107], ["O", 0.8791, 0.4908, 0.9322], ["La", 0.1834, 0.7484, 0.5241], ["Si", 0.2832, 0.7164, 0.7854], ["O", 0.3116, 0.5087, 0.9001], ["O", 0.1385, 0.6373, 0.4647], ["Si", 0.4214, 0.5056, 0.9307], ["O", 0.1141, 0.1347, 0.8883], ["O", 0.3045, 0.1219, 0.8444], ["La", 0.6673, 0.6271, 0.7185], ["Si", 0.3605, 0.9951, 0.5649], ["O", 0.4891, 0.7062, 0.6802], ["O", 0.4662, 0.0071, 0.6662], ["Si", 0.9172, 0.8471, 0.5091], ["La", 0.6712, 0.0948, 0.5329], ["O", 0.9369, 0.9159, 0.614], ["Si", 0.5748, 0.3258, 0.512], ["O", 0.7107, 0.9703, 0.5999]]}, "structure_after_r2scan": {"lattice_angstrom": [[11.81, 0.0, 0.0], [0.0, 11.81, 0.0], [0.0, 0.0, 33.617]], "sites_fractional": [["In", 0.9825, 0.9871, 0.4355], ["In", 0.2047, 0.2095, 0.4352], ["In", 0.0108, 0.5146, 0.44], ["In", 0.2524, 0.73, 0.4312], ["In", 0.4718, 0.9781, 0.4387], ["In", 0.7547, 0.2618, 0.442], ["In", 0.5569, 0.5358, 0.4452], ["In", 0.7433, 0.7608, 0.4318], ["P", 0.1236, 0.3754, 0.3966], ["P", 0.3697, 0.124, 0.3965], ["P", 0.1237, 0.8712, 0.3949], ["P", 0.3904, 0.6038, 0.3971], ["P", 0.6329, 0.3851, 0.3969], ["P", 0.8609, 0.1238, 0.3949], ["P", 0.6137, 0.8811, 0.3915], ["P", 0.8768, 0.6285, 0.3954], ["In", 0.9944, 0.2481, 0.3528], ["In", 0.2489, 0.9984, 0.351], ["In", 0.9999, 0.7502, 0.3505], ["In", 0.2519, 0.4942, 0.352], ["In", 0.5014, 0.2539, 0.3538], ["In", 0.7461, 0.9993, 0.3498], ["In", 0.4952, 0.7444, 0.3513], ["In", 0.7539, 0.5029, 0.3507], ["P", 0.125, 0.125, 0.3074], ["P", 0.375, 0.375, 0.3074], ["P", 0.125, 0.625, 0.3074], ["P", 0.375, 0.875, 0.3074], ["P", 0.625, 0.125, 0.3074], ["P", 0.875, 0.375, 0.3074], ["P", 0.625, 0.625, 0.3074], ["P", 0.875, 0.875, 0.3074], ["In", 0.0, 0.0, 0.2635], ["In", 0.25, 0.25, 0.2635], ["In", 0.0, 0.5, 0.2635], ["In", 0.25, 0.75, 0.2635], ["In", 0.5, 0.0, 0.2635], ["In", 0.75, 0.25, 0.2635], ["In", 0.5, 0.5, 0.2635], ["In", 0.75, 0.75, 0.2635], ["P", 0.125, 0.375, 0.2196], ["P", 0.375, 0.125, 0.2196], ["P", 0.125, 0.875, 0.2196], ["P", 0.375, 0.625, 0.2196], ["P", 0.625, 0.375, 0.2196], ["P", 0.875, 0.125, 0.2196], ["P", 0.625, 0.875, 0.2196], ["P", 0.875, 0.625, 0.2196], ["In", 0.0, 0.25, 0.1756], ["In", 0.25, 0.0, 0.1756], ["In", 0.0, 0.75, 0.1756], ["In", 0.25, 0.5, 0.1756], ["In", 0.5, 0.25, 0.1756], ["In", 0.75, 0.0, 0.1756], ["In", 0.5, 0.75, 0.1756], ["In", 0.75, 0.5, 0.1756], ["P", 0.125, 0.125, 0.1317], ["P", 0.375, 0.375, 0.1317], ["P", 0.125, 0.625, 0.1317], ["P", 0.375, 0.875, 0.1317], ["P", 0.625, 0.125, 0.1317], ["P", 0.875, 0.375, 0.1317], ["P", 0.625, 0.625, 0.1317], ["P", 0.875, 0.875, 0.1317], ["In", 0.9953, 0.9998, 0.0872], ["In", 0.2537, 0.2471, 0.0903], ["In", 0.0002, 0.4985, 0.0882], ["In", 0.2502, 0.7511, 0.0883], ["In", 0.5047, 0.9999, 0.0868], ["In", 0.7541, 0.243, 0.0857], ["In", 0.4986, 0.5041, 0.0879], ["In", 0.749, 0.7548, 0.0872], ["P", 0.1327, 0.3726, 0.0475], ["P", 0.3791, 0.1372, 0.0421], ["P", 0.1181, 0.8656, 0.0422], ["P", 0.3847, 0.6408, 0.0433], ["P", 0.6268, 0.3824, 0.0439], ["P", 0.8581, 0.0993, 0.0415], ["P", 0.6094, 0.8587, 0.0432], ["P", 0.8839, 0.6315, 0.0438], ["In", 0.9994, 0.233, 0.0145], ["In", 0.2658, 0.9835, 0.0094], ["In", 0.0197, 0.7193, 0.9932], ["In", 0.2469, 0.5178, 0.0089], ["In", 0.4745, 0.2976, 0.0001], ["In", 0.7159, 0.9337, 0.9845], ["In", 0.5037, 0.7333, 0.9831], ["In", 0.7428, 0.5252, 0.0028], ["O", 0.6887, 0.9516, 0.8436], ["Si", 0.4598, 0.1218, 0.693], ["O", 0.5808, 0.1706, 0.6768], ["O", 0.5935, 0.282, 0.5528], ["La", 0.5174, 0.3053, 0.7622], ["La", 0.8251, 0.0775, 0.8772], ["Si", 0.4762, 0.7711, 0.7962], ["O", 0.805, 0.1462, 0.8145], ["La", 0.5466, 0.8659, 0.8835], ["O", 0.8143, 0.2105, 0.4997], ["O", 0.0882, 0.6935, 0.586], ["O", 0.132, 0.5869, 0.9679], ["O", 0.6824, 0.7276, 0.8779], ["O", 0.7233, 0.3081, 0.9516], ["O", 0.1242, 0.428, 0.769], ["O", 0.8055, 0.9313, 0.5396], ["O", 0.7965, 0.5454, 0.8411], ["O", 0.0831, 0.2165, 0.7013], ["O", 0.2997, 0.8562, 0.893], ["Si", 0.9452, 0.8842, 0.9317], ["O", 0.0514, 0.7964, 0.9368], ["O", 0.069, 0.1216, 0.4587], ["Si", 0.1986, 0.3367, 0.7925], ["La", 0.77, 0.7591, 0.8183], ["O", 0.2198, 0.2785, 0.557], ["O", 0.889, 0.8922, 0.8886], ["La", 0.0161, 0.5584, 0.8135], ["O", 0.2528, 0.1792, 0.4931], ["O", 0.3129, 0.5063, 0.6778], ["La", 0.3995, 0.5281, 0.8357], ["O", 0.73, 0.0792, 0.949], ["O", 0.0535, 0.9733, 0.6638], ["Si", 0.0971, 0.0983, 0.9334], ["O", 0.7265, 0.2181, 0.7479], ["O", 0.3574, 0.8888, 0.9687], ["O", 0.4009, 0.6415, 0.9392], ["O", 0.4574, 0.9058, 0.8041], ["O", 0.9067, 0.3984, 0.6712], ["O", 0.3141, 0.6753, 0.5248], ["Si", 0.3242, 0.2283, 0.5296], ["O", 0.9156, 0.1339, 0.6316], ["Si", 0.1914, 0.2075, 0.8652], ["O", 0.4066, 0.3284, 0.5147], ["Si", 0.8491, 0.3655, 0.9472], ["O", 0.4244, 0.0297, 0.9079], ["O", 0.3867, 0.1192, 0.55], ["O", 0.5614, 0.4669, 0.5035], ["O", 0.8929, 0.794, 0.6981], ["O", 0.8951, 0.7315, 0.5174], ["O", 0.5468, 0.4418, 0.7169], ["O", 0.8321, 0.0024, 0.6846], ["Si", 0.807, 0.4705, 0.6477], ["O", 0.6559, 0.1885, 0.8895], ["O", 0.5493, 0.6716, 0.5525], ["La", 0.6762, 0.5576, 0.9014], ["O", 0.0091, 0.9272, 0.5057], ["O", 0.0962, 0.2039, 0.963], ["O", 0.47, 0.0914, 0.7405], ["La", 0.0733, 0.1251, 0.5283], ["O", 0.6199, 0.6028, 0.9697], ["O", 0.3739, 0.7019, 0.7723], ["O", 0.477, 0.7064, 0.8394], ["O", 0.4907, 0.4566, 0.8992], ["O", 0.2618, 0.9267, 0.5286], ["O", 0.189, 0.2159, 0.7689], ["Si", 0.1624, 0.6065, 0.6122], ["La", 0.5188, 0.8726, 0.641], ["O", 0.1894, 0.4884, 0.587], ["O", 0.6021, 0.4466, 0.8113], ["La", 0.1197, 0.4246, 0.691], ["O", 0.5292, 0.2072, 0.9521], ["O", 0.2246, 0.6442, 0.8259], ["O", 0.9056, 0.3777, 0.461], ["La", 0.7924, 0.2243, 0.6763], ["La", 0.455, 0.2058, 0.8776], ["O", 0.3695, 0.2266, 0.6893], ["O", 0.806, 0.4291, 0.527], ["O", 0.3319, 0.3688, 0.7985], ["Si", 0.3802, 0.607, 0.6551], ["O", 0.989, 0.0167, 0.9403], ["Si", 0.0732, 0.1668, 0.7455], ["La", 0.1943, 0.6928, 0.9008], ["Si", 0.9304, 0.008, 0.6482], ["O", 0.7573, 0.7603, 0.5915], ["O", 0.9987, 0.2968, 0.5301], ["O", 0.3686, 0.4267, 0.9689], ["O", 0.3747, 0.8373, 0.4551], ["O", 0.7042, 0.3777, 0.6441], ["O", 0.9574, 0.7391, 0.8027], ["O", 0.8197, 0.3715, 0.7951], ["La", 0.4146, 0.54, 0.559], ["O", 0.4829, 0.5518, 0.6284], ["O", 0.8391, 0.8881, 0.4617], ["Si", 0.8841, 0.3331, 0.5082], ["La", 0.9132, 0.6992, 0.6348], ["O", 0.0865, 0.5841, 0.6514], ["O", 0.7739, 0.5828, 0.6742], ["O", 0.5949, 0.7565, 0.7737], ["Si", 0.7353, 0.4829, 0.8033], ["Si", 0.7732, 0.8939, 0.5863], ["O", 0.5148, 0.1687, 0.8146], ["O", 0.6493, 0.6658, 0.4708], ["La", 0.1015, 0.4091, 0.9206], ["O", 0.9215, 0.3153, 0.9112], ["O", 0.2893, 0.6587, 0.621], ["Si", 0.2348, 0.3588, 0.5967], ["O", 0.2588, 0.2727, 0.8996], ["La", 0.3074, 0.0276, 0.7844], ["O", 0.2143, 0.0265, 0.9418], ["La", 0.4559, 0.8153, 0.5197], ["Si", 0.8265, 0.2395, 0.7807], ["Si", 0.3261, 0.9501, 0.9259], ["O", 0.1718, 0.306, 0.6344], ["O", 0.6702, 0.8416, 0.6895], ["O", 0.0986, 0.0339, 0.7512], ["O", 0.7495, 0.5746, 0.7681], ["O", 0.4115, 0.9225, 0.5844], ["Si", 0.659, 0.1924, 0.9377], ["O", 0.5926, 0.2463, 0.4764], ["Si", 0.7902, 0.883, 0.7074], ["La", 0.4982, 0.3642, 0.6533], ["O", 0.5534, 0.9849, 0.493], ["La", 0.0281, 0.8413, 0.7498], ["O", 0.2144, 0.8526, 0.788], ["O", 0.1377, 0.3081, 0.8363], ["O", 0.2089, 0.0533, 0.5896], ["O", 0.0593, 0.5497, 0.8787], ["La", 0.1997, 0.1103, 0.6558], ["O", 0.8667, 0.8484, 0.9695], ["O", 0.954, 0.2163, 0.7629], ["O", 0.7939, 0.9074, 0.7551], ["La", 0.6373, 0.031, 0.7845], ["O", 0.37, 0.3652, 0.5995], ["O", 0.5936, 0.8516, 0.9487], ["O", 0.1427, 0.6727, 0.7534], ["O", 0.9118, 0.365, 0.9898], ["La", 0.7377, 0.6014, 0.5422], ["O", 0.8432, 0.5321, 0.6061], ["O", 0.8223, 0.5015, 0.944], ["La", 0.1376, 0.7561, 0.5233], ["Si", 0.2374, 0.7172, 0.7842], ["O", 0.2833, 0.5073, 0.8986], ["O", 0.1198, 0.6426, 0.4631], ["Si", 0.3929, 0.5069, 0.929], ["O", 0.0871, 0.1362, 0.8862], ["O", 0.2761, 0.1256, 0.8419], ["La", 0.6231, 0.6261, 0.7158], ["Si", 0.3143, 0.0017, 0.5645], ["O", 0.443, 0.712, 0.6775], ["O", 0.4043, 0.015, 0.6691], ["Si", 0.8866, 0.8631, 0.5069], ["La", 0.6509, 0.1039, 0.533], ["O", 0.8879, 0.9153, 0.6139], ["Si", 0.5485, 0.3305, 0.5112], ["O", 0.6647, 0.9706, 0.5959]]}, "definitions": "The barrier for holes is the channel's valence edge less the insulator's, and that for electrons is the insulator's conduction edge less the channel's. By our own rule, the glass's valence edge passes over one filled level for every 20 anions, which in oxides usually puts it 0.2 to 0.7 eV under the highest, and with nitrogen can put it further. Its conduction edge passes over up to as many empty levels that are spread over fewer than ten atoms.", "run_times": ["r²SCAN and HSE06 on the channel's crystal in our DFT code (8 atoms): 28 s on 16 vCPUs (AMD EPYC).", "melt, quench and vibrations of the glass with PET-MAD, 6 runs (99 atoms): 2,179 to 2,580 s each on 4 vCPUs (AMD EPYC).", "r²SCAN relaxation of the glass in our DFT code, 6 runs (99 atoms): 121 to 336 s each on 16 vCPUs (AMD EPYC, Intel Xeon).", "levels of the glass in our DFT code, once with HSE06 and twice with dielectric-dependent PBE0, 6 runs (99 atoms): 197 to 767 s each on 16 vCPUs (AMD EPYC, Intel Xeon).", "melt and quench of the insulator on the channel with PET-MAD, 10 runs (243 atoms): 645 to 1,238 s each on 16 vCPUs (AMD EPYC, Intel Xeon).", "r²SCAN relaxation of the stack in our DFT code, 10 runs (243 atoms): 267 to 390 s each on 16 vCPUs (AMD EPYC, Intel Xeon)."]}